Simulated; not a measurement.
{"formula": "Mg2Ag3Ga4", "space_group": "C2/m", "property": "relaxed structure and formation energy", "method": {"name": "r²SCAN", "program": "dft", "known_error": "On alloys and other crystals with few anions or none in our tests, it missed measured formation enthalpies by 0.05 eV per atom and volumes by 1.5% on average. Its competing phases and elements may have used any of our builds. Put on one zero, their energies agreed within 0.13 meV per atom in nine of ten, but about one magnetic run in fifty ended in another state."}, "notes": ["A learned potential took the relaxation's first steps, and DFT finished it. No distortion of lower symmetry was looked for, except any that an order of spins or orbitals brings, so the crystal may be unstable against one.", "The hull is built from a list of measured and predicted phases of these elements, in the same method. Most of those were relaxed by a learned potential and then loosely by DFT, which in a few left the potential's cell as it was.", "In our tests the cohesive energies of 22 transition metals missed by 0.4 eV per atom on average, and a compound carries its elements' errors in proportion.", "The states at the Fermi level are averaged over about 0.1 eV.", "A label such as Ag1 counts that element's sites, in the structure's order.", "The formation energy is relative to hcp Mg, fcc Ag and α-Ga.", "Our list of phases has no other structure of this formula, so none was compared."], "caution": "Some of these results are doubtful; see the notes after them.", "structure": {"cell": {"a": 9.368, "b": 4.11, "c": 8.706, "beta": 110.61}, "sites": [["Mg", "4i", 0.3301, 0, 0.7775], ["Ag", "2a", 0, 0, 0], ["Ag", "4i", 0.3347, 0, 0.443], ["Ga", "4i", 0.0059, 0, 0.3362], ["Ga", "4i", 0.339, 0, 0.1171]], "relaxed_in": "r²SCAN", "before_relaxation": {"source": "a calculated one from the Alexandria database", "space_group": "C2/m", "cell": {"a": 9.511, "b": 4.148, "c": 8.785, "beta": 109.93}, "sites": [["Mg", "4i", 0.3282, 0, 0.7762], ["Ag", "2a", 0, 0, 0], ["Ag", "4i", 0.3357, 0, 0.443], ["Ga", "4i", 0.0075, 0, 0.3338], ["Ga", "4i", 0.3419, 0, 0.117]]}}, "values": {"formation_energy_eV_per_atom": -0.043, "energy_above_hull_meV_per_atom": 68, "cohesive_energy_eV_per_atom": 2.64, "band_gap_eV": 0.0, "states_at_fermi_level_per_eV_per_atom": 0.27, "unenhanced_sommerfeld_coefficient_mJ_per_K2_per_mol_of_atoms": 0.64, "density_g_per_cm3": 6.89, "volume_Å3_per_atom": 17.43, "magnetic_order": "none", "dimensions_of_bonding": 3, "is_polar": false, "nearest_neighbours_Å": {"Ag–Ga": 2.85, "Mg–Ag": 2.86}, "neighbours": {"Mg": "5 Ag (2 at 2.86, 2 at 2.89 and 1 at 2.93 Å) and 7 Ga at 2.91 to 2.95 Å [cuboctahedron]", "Ag1": "4 Mg at 2.89 Å and 8 Ga (2 at 2.91, 4 at 2.94 and 2 at 2.97 Å) [cuboctahedron]", "Ag2": "6 Ga (3 at 2.85, 1 at 2.89 and 2 at 2.95 Å), 3 Mg (2 at 2.86 and 1 at 2.93 Å) and 3 Ag (1 at 2.90 and 2 at 2.97 Å) [cuboctahedron]", "Ga1": "6 Ag at 2.85 to 2.95 Å, 3 Ga (2 at 2.86 and 1 at 2.89 Å) and 3 Mg (2 at 2.94 and 1 at 2.95 Å) [cuboctahedron]", "Ga2": "4 Ag (1 at 2.85, 2 at 2.94 and 1 at 2.97 Å), 4 Ga (2 at 2.86 and 2 at 2.96 Å) and 4 Mg (1 at 2.91 and 3 at 2.93 Å) [cuboctahedron]"}, "lowest_mixture_of_other_formulas": [{"formula": "Mg2Ga5", "space_group": "I4/mmm", "share_of_atoms": 0.525, "formation_energy_eV_per_atom": -0.137, "structure_is_from": "the Materials Project"}, {"formula": "Mg2Ag6Ga", "space_group": "P4_2/mnm", "share_of_atoms": 0.325, "formation_energy_eV_per_atom": -0.114, "structure_is_from": "Alexandria"}, {"formula": "Ag7Ga2", "space_group": "P-62m", "share_of_atoms": 0.15, "formation_energy_eV_per_atom": -0.014, "structure_is_by_analogy": true}], "energy_above_that_mixture_meV_per_atom": 68}, "notes_on_the_results": {"notes": ["In a separate calculation of its elastic constants at 0 K, a strain lowered the structure's energy, so it came out mechanically unstable. These values are for it undistorted.", "No lower state came from starting with parallel spins."]}, "run_times": {"relaxation_and_ground_state": ["The learned potential PET-MAD, first guess at the structure, which DFT may not use (9 atoms): 11 s on 4 vCPUs (AMD EPYC).", "r²SCAN single point, 2 runs (9 atoms): 12 s (240 k-points, light settings) and 14 s (64 k-points, spin-polarised) on 4 vCPUs (AMD EPYC).", "r²SCAN single point, 3 runs (9 atoms): from 9 s to 10 s (both of those: 240 k-points, spin-polarised, light settings) on 16 vCPUs (AMD EPYC), summing to 28 s.", "r²SCAN relaxation, 2 runs (9 atoms): 12 s (240 k-points, 6 steps) and 19 s (576 k-points, 5 steps) on 16 vCPUs (AMD EPYC).", "r²SCAN single point with band energies (9 atoms, 288 k-points, bands at 432 k-points): 13 s on 16 vCPUs (AMD EPYC).", "Together these used 22 vCPU-minutes."]}}